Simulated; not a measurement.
{"formula": "Zr3Sn", "space_group": "Cmcm", "property": "orbital make-up of the electronic states", "method": {"name": "r²SCAN, with Löwdin's projections of the states", "program": "our DFT code", "known_error": "In our tests on 61 crystals, our DFT code and VASP agreed within 0.05 eV on a centre and 1 point on a share nine times in ten, but another choice of orbitals often changes a share by 10 to 60% of itself, and typically moves a centre by 0.1 eV, or by 0.3 for an early metal's d and 0.7 for a metal's p."}, "notes": ["Our DFT code projects the states on free atoms' orbitals, made orthogonal by Löwdin's method, and our own script averages over energy, so counts and shares are approximate.", "A shell's centre is the mean energy of the middle 80% of its filled states, over all its element's atoms, and its marks are the means around their 10% and 90% points. Its count includes its share of the bonds, so a formally empty shell has one too.", "Energies are from the Fermi level, and states are counted down to −17 eV. A shell may have gaps between its marks, so its centre is a mean and needn't be a level. Weight in a distant band can pull a mark far out, and the centre too.", "Densities of states are of both spins, and are converged to about 5%, except beside narrow peaks and in dips. Those at the Fermi level are averaged over about 0.1 eV, so beside a steep edge they take in its tail.", "The rest of the states lies in shells that aren't named, such as most elements' outer s, or in no orbital, as between the atoms. Most metals' empty p shells aren't projected on, so their neighbours' counts and shares take in part of that weight.", "These states are calculated without spin–orbit coupling, which would split Sn 5p."], "values": {"filled_shells": {"Zr 4d": {"electrons_per_atom": 3.1, "centre_eV": -1.32, "lower_mark_eV": -3.7, "upper_mark_eV": -0.2}, "Sn 5s": {"electrons_per_atom": 1.3, "centre_eV": -7.95, "lower_mark_eV": -8.5, "upper_mark_eV": -6.1}, "Sn 5p": {"electrons_per_atom": 3.0, "centre_eV": -2.8, "lower_mark_eV": -4.2, "upper_mark_eV": -1.1}}, "states_at_the_fermi_level_per_eV_per_atom": 0.69, "mean_states_per_eV_per_atom_in_ranges_from_the_fermi_level": {"−1.5 to 0 eV": 1.08, "−0.3 to 0 eV": 1.16, "0 to 0.3 eV": 0.63, "0 to 1.5 eV": 0.75}, "shares_at_the_fermi_level_percent": {"Zr 4d": 87, "Sn 5p": 5, "Sn 5s": 1, "the rest": 7}, "states_at_the_fermi_level_per_eV_per_atom_of_its_element": {"Zr 4d": 0.8, "Sn 5s": 0.021, "Sn 5p": 0.14}}, "structure": {"cell": {"a": 6.71, "b": 10.292, "c": 5.178}, "sites": [["Zr", "4c", 0, 0.1311, 0.25], ["Zr", "8g", 0.2269, 0.4032, 0.25], ["Sn", "4c", 0, 0.6693, 0.25]], "relaxed_in": "r²SCAN", "starting_structure": "a calculated one from the Open Quantum Materials Database"}, "ground_state": {"method": "r²SCAN", "program": "our DFT code", "energy_above_hull_meV_per_atom": 25, "magnetic_order": "none"}, "notes_on_the_results": {"notes": ["Within 1.5 eV of the Fermi level the density of states, per eV and atom and averaged over about 0.1 eV, is highest (1.73) at −0.60 eV. It stays above half of that from −0.93 to −0.08 eV. Within 1.5 eV of the Fermi level it is lowest (0.51) at −1.20 eV."]}, "run_times": {"this_property": ["Our DFT code, r²SCAN single point with density of states (8 atoms, 7×7×7 k-mesh, 1,872-point k-mesh for the density of states): 25 s on 16 vCPUs (Intel Xeon)."]}}